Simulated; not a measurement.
{"formula": "Ag3AuSe2", "space_group": "I4_132", "property": "elastic stiffness", "method": {"name": "r²SCAN, from the stresses under strains of about 1% with the atoms relaxed, at 0 K", "program": "dft", "known_error": "In our tests of r²SCAN on semiconductors and insulators without moments, the bulk modulus was typically 6% from the measured one (167 crystals), and the shear modulus 4%, mostly too high (57)."}, "notes": ["The constants are the independent ones, in Voigt's notation.", "The first three moduli are a polycrystal's, as Hill's means of Reuss's and Voigt's bounds, and they give the sound speeds and the Debye temperature. The hydrostatic bulk modulus is a single crystal's, in the limit of zero pressure. The minimum conductivity is Cahill's estimate of what vibrations alone would carry in the same solid fully disordered, at high temperature, and isn't the crystal's.", "An elastically stable crystal can still have unstable vibrations.", "The values leave out spin–orbit coupling.", "The remaining notes are on the crystal's structure and ground state.", "r²SCAN puts Cu's and Ag's filled d levels too high, so such a compound's gap is typically 0.6 to 1.1 eV too narrow, and can close."], "caution": "The crystal's structure or ground state is in some doubt; see the notes after the results.", "structure": {"cell": {"a": 10.036}, "sites": [["Ag", "24f", 0.3708, 0, 0.25], ["Au", "8a", 0.125, 0.125, 0.125], ["Se", "16e", 0.2675, 0.2675, 0.2675]], "relaxed_in": "r²SCAN", "starting_structure": "a measured one from the Crystallography Open Database"}, "values": {"bulk_modulus_GPa": 56.9, "shear_modulus_GPa": 13.2, "young_modulus_GPa": 36.8, "poisson_ratio": 0.39, "elastically_stable": true, "elastic_constants_GPa": {"C11": 70.0, "C12": 50.3, "C44": 16.0}, "density_g_per_cm3": 8.92, "hydrostatic_bulk_modulus_GPa": 56.9, "bulk_modulus_bounds_GPa": [56.9, 56.9], "shear_modulus_bounds_GPa": [12.9, 13.5], "universal_anisotropy_index": 0.27, "bulk_over_shear_modulus": 4.31, "young_moduli_along_x_y_z_GPa": [27.9, 27.9, 27.9], "linear_compressibilities_along_x_y_z_per_TPa": [5.86, 5.86, 5.86], "longitudinal_sound_speed_km_per_s": 2.89, "transverse_sound_speed_km_per_s": 1.22, "mean_sound_speed_km_per_s": 1.38, "debye_temperature_K": 148, "minimum_lattice_thermal_conductivity_W_per_m_K": 0.39}, "measured": ["Measured: density 9.05 g/cm³ (fischesserite, calculated from X-ray cell)."], "ground_state": {"method": "r²SCAN", "program": "dft", "energy_above_hull_meV_per_atom": 0, "magnetic_order": "none"}, "notes_on_the_results": {"notes": ["The remaining notes are on the crystal's structure and ground state.", "The ground state's band edges weren't searched for again with spin–orbit coupling, so its gap with that may be too wide."]}, "run_times": {"this_property": ["r²SCAN relaxation in a fixed cell for the elastic constants, 2 runs (24 atoms, 8×8×8 k-mesh, 5 steps): 9.8 to 10 min each on 16 vCPUs (AMD EPYC)."]}}